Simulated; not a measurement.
{"formula": "AgMg3Se4", "space_group": "Pm-3m", "property": "relaxed structure and formation energy", "method": {"name": "r²SCAN", "program": "dft", "known_error": "On compounds other than oxides and halides in our tests, it missed measured formation enthalpies by 0.06 eV per atom and volumes by 1.6% on average. Its competing phases and elements may have used any of our builds. Put on one zero, their energies agreed within 0.13 meV per atom in nine of ten, but about one magnetic run in fifty ended in another state."}, "notes": ["A learned potential took the relaxation's first steps, and DFT finished it. No distortion of lower symmetry was looked for, except any that an order of spins or orbitals brings, so the crystal may be unstable against one.", "The hull is built from a list of measured and predicted phases of these elements, in the same method. Most of those were relaxed by a learned potential and then loosely by DFT, which in a few left the potential's cell as it was.", "In our tests the cohesive energies of 22 transition metals missed by 0.4 eV per atom on average, and a compound carries its elements' errors in proportion.", "The states at the Fermi level are averaged over about 0.1 eV.", "A label such as Se1 counts that element's sites, in the structure's order.", "The formation energy is relative to fcc Ag, hcp Mg and trigonal Se.", "Our list of phases has no other structure of this formula, so none was compared."], "structure": {"cell": {"a": 5.477}, "sites": [["Ag", "1a", 0, 0, 0], ["Mg", "3c", 0, 0.5, 0.5], ["Se", "1b", 0.5, 0.5, 0.5], ["Se", "3d", 0.5, 0, 0]], "relaxed_in": "r²SCAN", "before_relaxation": {"source": "a calculated one, made by putting other elements into a structure from the Materials Project or the Crystallography Open Database and relaxing it with the learned potential PET-OMat", "space_group": "Pm-3m", "cell": {"a": 5.52}, "sites": [["Ag", "1a", 0, 0, 0], ["Mg", "3c", 0, 0.5, 0.5], ["Se", "1b", 0.5, 0.5, 0.5], ["Se", "3d", 0.5, 0, 0]]}}, "values": {"formation_energy_eV_per_atom": -1.11, "energy_above_hull_meV_per_atom": 22, "cohesive_energy_eV_per_atom": 3.37, "band_gap_eV": 0.0, "states_at_fermi_level_per_eV_per_atom": 0.16, "unenhanced_sommerfeld_coefficient_mJ_per_K2_per_mol_of_atoms": 0.38, "density_g_per_cm3": 5.02, "volume_Å3_per_atom": 20.53, "magnetic_order": "none", "dimensions_of_bonding": 3, "is_polar": false, "nearest_neighbours_Å": {"Ag–Se": 2.74, "Mg–Se": 2.74}, "neighbours": {"Ag": "6 Se at 2.74 Å [AgSe₆ octahedron]", "Mg": "6 Se at 2.74 Å [MgSe₆ octahedron]", "Se1": "6 Mg at 2.74 Å", "Se2": "2 Ag at 2.74 Å and 4 Mg at 2.74 Å"}, "shortest_distances_of_other_pairs_Å": {"Ag–Mg": 3.87, "Mg–Mg": 3.87}, "lowest_mixture_of_other_formulas": [{"formula": "MgSe", "space_group": "P6_3mc", "share_of_atoms": 0.75, "formation_energy_eV_per_atom": -1.473, "structure_is_from": "the Materials Project"}, {"formula": "AgSe2", "space_group": "Pnnm", "share_of_atoms": 0.125, "formation_energy_eV_per_atom": -0.088, "structure_is_by_analogy": true}, {"formula": "Ag2Se", "space_group": "P2_12_12_1", "share_of_atoms": 0.125, "formation_energy_eV_per_atom": -0.132, "structure_is_from": "the Materials Project"}], "energy_above_that_mixture_meV_per_atom": 22}, "notes_on_the_results": {"notes": ["Through its 6 Se, Ag shares edges with 12 Mg, and corners with 6 Ag (Ag–Se–Ag 180°). Through its 6 Se, Mg shares edges with 4 Ag and 8 Mg, and corners with 6 Mg (Mg–Se–Mg 180°).", "The MgSe in the mixture lies 11 meV per atom below a measured form, which is in space group Fm-3m (COD 9008673).", "No lower state came from starting with parallel or opposed spins. The first, coarse run had moments, which died in the relaxation."]}, "run_times": {"relaxation_and_ground_state": ["The learned potential PET-MAD, first guess at the structure, which DFT may not use (8 atoms): 9 s on 4 vCPUs (AMD EPYC).", "r²SCAN single point, 8 runs: from 6 s (8 atoms, 256 k-points, light settings) to 21 s (16 atoms, 128 k-points, spin-polarised, light settings) on 4 vCPUs (AMD EPYC), summing to 87 s.", "r²SCAN relaxation, 2 runs (8 atoms, 256 k-points, spin-polarised, 4 steps): 9 to 11 s each on 16 vCPUs (AMD EPYC).", "r²SCAN single point with band energies (8 atoms, 7×7×7 k-mesh, bands at 68 k-points): 13 s on 4 vCPUs (AMD EPYC).", "Together these used 13 vCPU-minutes."]}}